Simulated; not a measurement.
{"formula": "Pd3PtBi4", "space_group": "Cm", "property": "orbital make-up of the electronic states", "method": {"name": "r²SCAN, with Löwdin's projections of the states", "program": "our DFT code", "known_error": "In our tests on 61 crystals, our DFT code and VASP agreed within 0.05 eV on a centre and 1 point on a share nine times in ten, but another choice of orbitals often changes a share by 10 to 60% of itself, and typically moves a centre by 0.1 eV, or by 0.3 for an early metal's d and 0.7 for a metal's p."}, "notes": ["Our DFT code projects the states on free atoms' orbitals, made orthogonal by Löwdin's method, and our own script averages over energy, so counts and shares are approximate.", "A shell's centre is the mean energy of the middle 80% of its filled states, over all its element's atoms, and its marks are the means around their 10% and 90% points. Its count includes its share of the bonds, so a formally empty shell has one too.", "Energies are from the Fermi level, and states are counted down to −12 eV, or −17 for Bi 6s and Bi 6p. A shell may have gaps between its marks, so its centre is a mean and needn't be a level. Weight in a distant band can pull a mark far out, and the centre too.", "Densities of states are of both spins, and are converged to about 5%, except beside narrow peaks and in dips. Those at the Fermi level are averaged over about 0.1 eV, so beside a steep edge they take in its tail.", "The rest of the states lies in shells that aren't named, such as most elements' outer s, or in no orbital, as between the atoms. Most metals' empty p shells aren't projected on, so their neighbours' counts and shares take in part of that weight.", "These states are calculated without spin–orbit coupling, which would split Bi 6p and Pt 5d."], "values": {"filled_shells": {"Pd 4d": {"electrons_per_atom": 9.4, "centre_eV": -3.04, "lower_mark_eV": -4.6, "upper_mark_eV": -1.7}, "Pt 5d": {"electrons_per_atom": 9.1, "centre_eV": -3.14, "lower_mark_eV": -4.9, "upper_mark_eV": -1.5}, "Bi 6s": {"electrons_per_atom": 1.9, "centre_eV": -10.97, "lower_mark_eV": -12.6, "upper_mark_eV": -3.9}, "Bi 6p": {"electrons_per_atom": 3.0, "centre_eV": -3.58, "lower_mark_eV": -6.3, "upper_mark_eV": -0.7}}, "states_at_the_fermi_level_per_eV_per_atom": 0.42, "mean_states_per_eV_per_atom_in_ranges_from_the_fermi_level": {"−1.5 to 0 eV": 0.5, "−0.3 to 0 eV": 0.42, "0 to 0.3 eV": 0.45, "0 to 1.5 eV": 0.42}, "shares_at_the_fermi_level_percent": {"Bi 6p": 54, "Pd 4d": 21, "Pt 5d": 9, "Bi 6s": 6, "the rest": 10}, "states_at_the_fermi_level_per_eV_per_atom_of_its_element": {"Pd 4d": 0.24, "Pt 5d": 0.3, "Bi 6s": 0.051, "Bi 6p": 0.45}}, "structure": {"cell": {"a": 7.357, "b": 8.67, "c": 5.67, "beta": 107.88}, "sites": [["Pd", "2a", 0, 0, 0], ["Pd", "4b", 0.05, 0.2537, 0.3453], ["Pt", "2a", 0.4101, 0, 0.0054], ["Bi", "2a", 0.3155, 0, 0.4678], ["Bi", "2a", 0.8351, 0, 0.4625], ["Bi", "4b", 0.1844, 0.2744, 0.8953]], "relaxed_in": "r²SCAN", "starting_structure": "a calculated one, made by putting other elements into a structure from the Materials Project or the Crystallography Open Database and relaxing it with the learned potential PET-OMat"}, "ground_state": {"method": "r²SCAN", "program": "our DFT code", "energy_above_hull_meV_per_atom": 61, "magnetic_order": "none"}, "notes_on_the_results": {"notes": ["Within 1.5 eV of the Fermi level the density of states, per eV and atom and averaged over about 0.1 eV, is highest (0.80) at the lower end of that range. Within 1.5 eV of the Fermi level it is lowest (0.37) at +0.40 eV."]}, "run_times": {"this_property": ["Our DFT code, r²SCAN single point with density of states (8 atoms, 7×7×7 k-mesh, 12×12×12 k-mesh for the density of states): 67 s on 16 vCPUs (AMD EPYC)."]}}